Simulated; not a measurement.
{"formula": "CuHfSnS3", "space_group": "Pmma", "property": "optical response and colour of a metal", "method": {"name": "r²SCAN+rVV10", "program": "dft", "known_error": "In our tests on 21 metals, its reflectance near 633 nm missed the measured one by 4 percentage points in the median, but by 19 to 28 in copper, TiN and AuAl₂, and in an earlier test by 38 in VN."}, "notes": ["The spectrum is that of independent particles, without local fields or spin–orbit coupling. The free electrons' damping isn't calculated, but taken as 0.1 eV. The transitions between bands are smeared by 0.1 eV, and their lifetimes, which would smooth peaks and dips, are left out.", "A reflectance is a flat surface's at normal incidence, and the colour is that of its mirror reflection in daylight. They and ε are means over polarisations. The film is free-standing and has that mean ε, and the sunlight is AM1.5G. The sphere is far smaller than the wavelength, and a value for a range is a mean over photon energy. The dip is the lowest clear local minimum from 390 to 750 nm, and its place is only rough.", "The lowest plasmon is taken as the first energy at which ε₁ rises through zero with an ε₂ under 2, or under 5 if that zero is sharp. The strongest peak of energy loss can lie far higher. Over 8 eV ε₁ often grazes zero, so the plasmon can be many eV wide, and another zero could have counted. Its energy hasn't been tested against measurement."], "caution": "Some of these results are doubtful; see the notes after them.", "structure": {"cell": {"a": 9.646, "b": 3.553, "c": 7.396}, "sites": [["Cu", "2e", 0.25, 0, 0.0911], ["Hf", "2b", 0, 0.5, 0], ["Sn", "2e", 0.25, 0, 0.4986], ["S", "2f", 0.25, 0.5, 0.8915], ["S", "4i", 0.0441, 0, 0.2425]], "relaxed_in": "r²SCAN+rVV10", "starting_structure": "a calculated one from the Alexandria database"}, "values": {"unscreened_plasma_energy_of_free_electrons_eV": 3.02, "least_unscreened_plasma_energy_over_polarisations_eV": 1.0, "polarisation_of_plasmon_and_onset": "along b", "lowest_plasmon_eV": 19.15, "interband_onset_eV": 0.73, "reflectance_percent": {"450 nm": 38, "550 nm": 31, "633 nm": 30, "650 nm": 31}, "permittivity_at_633_nm": {"ε1": 8.4, "ε2": 5.7}, "dip_in_reflectance": {"wavelength_nm": 610, "reflectance_percent": 30}, "interband_ε2": {"0.5 eV": 0.72, "0.75 eV": 0.62, "1 eV": 2.2, "1.25 eV": 3.4, "1.5 eV": 5.3, "2 eV": 5.5, "3 eV": 12, "5 eV": 7.2}, "colour_CIELAB": {"L*": 62, "a*": 4, "b*": -9, "C*": 10}, "sunlight_absorbed_by_an_opaque_piece_percent": 61, "daylight_through_a_10_nm_film_percent": 50, "width_of_hyperbolic_range_eV": 1.1, "absorption_of_a_small_sphere_in_water_um2_per_um3": {"400 to 700 nm": 11, "700 to 1350 nm": 8.5}, "mean_interband_ε2_from_800_to_2500_nm": 2.4}, "ground_state": {"method": "r²SCAN+rVV10", "program": "dft", "energy_above_hull_meV_per_atom": 106, "magnetic_order": "none"}, "notes_on_the_results": {"notes": ["The free electrons' plasma energy is 3.02 eV (1.0 along a, 5.0 along b and 1.0 along c). The plasmon is given for light polarised along b, where the crystal conducts best. That polarisation's ε₁ first rises through zero at 1.72 eV, but with an ε₂ of 3.7 that is too damped to count as a plasmon. With such a loss a zero counts only if its width is under a fifth of its energy, and this one's width is 0.69 eV. The lowest zero that is sharp, or has little loss, is the plasmon at 19.15 eV.", "Up to 8 eV, the mean ε₂ of the transitions between bands has local peaks of 13 at 2.9 eV and 8.3 at 5.9 eV. For light polarised along b, the ε₂ of the transitions between bands first reaches 1 at 0.73 eV. A clear window, in which it stays under 1 just above the plasmon, is looked for only where the plasmon lies under 5 eV.", "At 633 nm, by axis, ε is 15 + 4.8i along a, 1.9 + 4.0i along b and 8.1 + 8.3i along c. Depending on the polarisation, it reflects 37% along a, 21% along b and 34% along c, a contrast of 16 points.", "Between 0.5 and 5 eV, a small sphere of it in water absorbs with its most prominent peak at 1.53 eV, where its cross-section for each volume is 16 μm² per μm³ and ε is −2.8 + 3.7i for the polarisation that absorbs most. By 5 eV that cross-section has risen further, to 38. The sphere's plasmon needs ε₁ near −3.5 and a small ε₂.", "From 0.34 eV to 1.44 eV the crystal is hyperbolic: ε₁ is negative for one polarisation and positive for another, and in both larger in size than ε₂. The loss matters least at 0.64 eV, where ε is 10 + 0.72i along a, −50 + 9.7i along b and 9.6 + 0.52i along c. Its lower end is set by the positive ε₁, and just beyond it ε is 3.8 + 4.1i along a. Its upper end is set by the negative ε₁, and just beyond it ε is −4.1 + 4.1i along b.", "Local fields would change ε most for light polarised perpendicular to its layers. Its free electrons move almost only along one direction. Such a metal often opens a gap by a Peierls distortion, which needs a larger cell or less symmetry than the relaxation allows.", "The remaining notes are on the crystal's structure and ground state.", "The crystal's relaxation began in space group P2_1/m with 12 atoms in the primitive cell, and ended within 0.03 Å of the higher symmetry of space group Pmma."]}, "run_times": {"this_property": ["r²SCAN+rVV10 single point with independent-particle optics (12 atoms, 216 k-points, 161 bands, k·p interpolation between the k-points): 71 s on 16 vCPUs (AMD EPYC)."]}}